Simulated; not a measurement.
{"formula": "Al2Se5", "space_group": "C2/m", "property": "Seebeck coefficient against doping and temperature", "of": {"carriers": "electrons"}, "method": {"name": "Boltzmann equation at a constant relaxation time, on HSE06's bands with spin–orbit coupling, as our own script fitted them to its levels and r²SCAN's", "program": "The DFT code and BoltzTraP2 26.3.1", "known_error": "In our only tests with gaps over 1 eV in r²SCAN, on three oxides and TiCoSb, whose gaps reach 2.2 eV, it fell short of all 14 measured coefficients, typically by a third."}, "notes": ["BoltzTraP2 interpolated the bands from 542 k-points that symmetry leaves distinct, and misses further points near the edges by about 2 meV.", "Each mass is that of one parabolic band with as many electrons and the same conductivity or Seebeck coefficient.", "While one sign of carrier conducts, the coefficient depends on how the relaxation time changes with energy, and not on its length. The second set of values has scattering in proportion to the density of states, which in doped crystals missed measurements by more, nearly always falling short, and sometimes had the wrong sign.", "Doping only moves the Fermi level in the static crystal's bands, which is crude at 10²¹ per cm³. Phonon drag and polarons are left out, and whether the crystal can be so doped or so heated isn't calculated.", "The remaining notes are on the crystal's structure and ground state.", "The gap in r²SCAN+rVV10 is typically 20 to 30% too narrow, by our tests."], "caution": "Some of these results are doubtful; see the notes after them.", "structure": {"cell": {"a": 12.763, "b": 3.777, "c": 9.018, "beta": 126.53}, "sites": [["Al", "4i", 0.3734, 0, 0.6049], ["Se", "2a", 0, 0, 0], ["Se", "4i", 0.1794, 0, 0.5996], ["Se", "4i", 0.4168, 0, 0.1169]], "relaxed_in": "r²SCAN+rVV10", "starting_structure": "a calculated one from the Alexandria database"}, "values": {"net_doping_per_cm3": [1e+18, 1e+19, 1e+20, 1e+21], "seebeck_coefficient_microvolt_per_K": {"300 K": [-449, -259, -116, -17], "600 K": [-566, -370, -189, -34], "900 K": [-620, -422, -230, -53]}, "seebeck_coefficient_with_scattering_by_density_of_states_microvolt_per_K": {"300 K": [-370, -182, -46, -11], "600 K": [-480, -285, -118, -16], "900 K": [-547, -351, -168, -23]}, "seebeck_coefficient_by_axis_microvolt_per_K": {"best conducting": {"300 K": [-456, -267, -124, -21], "600 K": [-576, -380, -198, -38], "900 K": [-629, -431, -238, -56]}, "second": {"300 K": [-433, -242, -90, 16], "600 K": [-532, -336, -154, 4], "900 K": [-582, -385, -193, -21]}, "third": {"300 K": [-421, -230, -79, 23], "600 K": [-516, -319, -138, -8], "900 K": [-568, -370, -179, -44]}}, "conductivity_over_relaxation_time_1e18_per_ohm_m_s": {"300 K": [0.092, 0.9, 8.0, 51], "600 K": [0.077, 0.77, 7.1, 47], "900 K": [0.066, 0.66, 6.3, 42]}, "conductivity_over_relaxation_time_by_axis_1e18_per_ohm_m_s": {"best conducting": {"300 K": [0.2, 2.0, 18, 140], "600 K": [0.18, 1.8, 17, 130], "900 K": [0.16, 1.6, 16, 110]}, "second": {"300 K": [0.058, 0.56, 4.2, 13], "600 K": [0.04, 0.39, 3.3, 12], "900 K": [0.029, 0.29, 2.5, 11]}, "third": {"300 K": [0.02, 0.19, 1.3, 2.1], "600 K": [0.012, 0.12, 0.94, 2.3], "900 K": [0.0083, 0.082, 0.69, 2.5]}}, "fermi_level_above_the_conduction_band_bottom_eV": {"300 K": [-0.07, 0.0, 0.1, 0.33], "600 K": [-0.2, -0.08, 0.06, 0.33], "900 K": [-0.36, -0.18, 0.01, 0.31]}, "conductivity_mass_in_electron_masses": {"300 K": [0.31, 0.31, 0.35, 0.55], "600 K": [0.36, 0.37, 0.39, 0.6], "900 K": [0.42, 0.43, 0.45, 0.68]}, "seebeck_mass_in_electron_masses": {"300 K": [0.71, 0.73, 0.92, 0.58], "600 K": [0.87, 0.88, 0.94, 0.57], "900 K": [0.89, 0.89, 0.89, 0.59]}, "highest_power_factor_over_relaxation_time_1e10_W_per_m_K2_s": {"300 K": 11, "600 K": 27, "900 K": 37}, "doping_at_that_power_factor_per_cm3": {"300 K": 2e+20, "600 K": 2e+20, "900 K": 2e+20}, "seebeck_coefficient_at_that_power_factor_microvolt_per_K": {"300 K": -94, "600 K": -149, "900 K": -173}, "with_a_coefficient_of_at_least_100_microvolt_per_K": {"highest_power_factor_over_relaxation_time_1e10_W_per_m_K2_s": {"300 K": 11}, "doping_at_that_power_factor_per_cm3": {"300 K": 1e+20}, "seebeck_coefficient_at_that_power_factor_microvolt_per_K": {"300 K": -101}}, "gap_of_these_bands_eV": 2.01}, "ground_state": {"method": "r²SCAN+rVV10", "program": "dft", "energy_above_hull_meV_per_atom": 36, "magnetic_order": "none"}, "notes_on_the_results": {"notes": ["The bands are r²SCAN's, corrected by a fit to HSE06's own levels at 74 k-points. Near the edges the fit misses a point that is left out of it by about 10 meV, on average.", "The bands have a gap of 2.01 eV, against a gap of 1.53 eV in r²SCAN with spin–orbit coupling.", "Within 0.3 eV of their bottom, the conduction bands have minima at a point near k = (0.48, 0, −0.35) (2 valleys). Here k is in the reciprocal axes of the conventional cell. Near the valence band's top the fit misses one of HSE06's own levels by 42 meV. Valleys with a barrier of under 15 meV between them count as one.", "The values without an axis are for grains of all orientations side by side. In so low a symmetry the axes are the conductivity's principal ones, which are found anew at each doping and temperature. It can conduct under 5% as well along the third as it does at best, so the coefficient there is of little use.", "The highest power factor is sought among the dopings of 10¹⁷ to 10²¹ per cm³ that give the coefficient the carriers' own sign, and leave the Fermi level within 0.5 eV of the gap. At 300 K its coefficient is under 100 μV/K in size, so the carriers' own conduction of heat would leave a poor thermoelectric."]}, "run_times": {"this_property": ["r²SCAN single point, 2 runs (7 atoms): 6 s (60 k-points) and 9 s (240 k-points) on 4 vCPUs (AMD EPYC).", "r²SCAN single point with band energies, 5 runs (7 atoms, 60 k-points): from 6 s (bands at 10 k-points) to 13 s (bands at 116 k-points) on 4 vCPUs (AMD EPYC), summing to 40 s.", "r²SCAN+SOC single point with band energies, 6 runs (7 atoms, 60 k-points): from 6 s (bands at 12 k-points) to 33 s (bands at 163 k-points) on 16 vCPUs, summing to 2.0 min.", "Gaussian-process model of a hybrid's correction to the bands, 4 runs: 1 to 2 s each on 4 vCPUs (Intel Xeon), summing to 7 s.", "HSE06+SOC single point with band energies, 3 runs (7 atoms, 24 k-points, light settings): from 35 s (bands at 19 k-points) to 2.4 min (bands at 24 k-points) on 16 vCPUs, summing to 5.2 min.", "BoltzTraP2, band interpolation and Boltzmann transport (7 atoms, 6 bands, 542 irreducible k-points): 6 s on 4 vCPUs (Intel Xeon).", "BoltzTraP2, band interpolation and search for valleys (7 atoms, 6 bands, 542 irreducible k-points): 5 s on 4 vCPUs (Intel Xeon).", "Together these used 2.0 vCPU-hours."]}}